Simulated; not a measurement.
{"material": "amorphous SiO₂/largely crystalline HfO₂ with an oxide layer of 50% Al and 50% Po", "family": "dipole layers between amorphous silica and largely crystalline hafnia", "design": {"dopant": "Al", "codopant": "Po", "share": 50}, "added_cations_1e14_per_cm2": {"Al": 3.63, "Po": 3.63}, "method": "Learned potentials made this structure. NEP89 quenched the two films, and PET-MAD relaxed them, and then, with every mass set to 25 u, melted the middle of the stack at 5000 K, held it at 3200 K for 4.5 ps, cooled it to 1400 K in 9 ps and then to 100 K, and relaxed it. r²SCAN at 500 eV (PAW, Γ point, dipole correction) then relaxed it for up to 12 steps, towards 0.12 eV/Å. Atoms tagged 0 stayed where the potentials put them, and those tagged 2 moved as one body. The undoped stacks' and crystalline oxides' values were calculated beforehand in the DFT code, with the same PAW files. A threshold shift is the vacuum step of a blank, which is the same stack with a layer of HfO₂, less this stack's.", "check_against_measurements": "This method missed its check: for six elements, differences between mean shifts were 0.32 V off, where 0.25 was allowed and predicting no change gives 0.44. That supports a large change's direction, and not its size. The other quantities are unchecked. Measured with Al alone, in other stacks: +40 mV for each 10¹⁴/cm² (Suarez-Segovia et al., IEEE Electron Device Letters), and +0.12 V for 0.56 nm of its oxide (Zheng et al., IEEE Transactions on Electron Devices, 2022). No measured shift was compared for Po.", "limits": "There is no silicon channel, gate metal or fixed charge, and the layer was put at the interface by hand. The potentials have no explicit long-range electrostatics. PET-MAD's energies favour large dipoles more than r²SCAN's do, so it probably exaggerates differences between layers. The slab's free faces can set its gap. The melt's height is fixed by an assumed volume for each oxide, which the added thickness mostly repeats.", "note": "This is one small glass. Its step scatters from glass to glass by 0.6 to 1.2 V, depending on the layer, so only the mean of many is a prediction. A state's shares are as the DFT code divides it among the atoms, and another division would give other shares.", "zero_of_the_shifts": "The blank only adds HfO₂ to HfO₂, which should shift nothing, yet its vacuum step lies 0.26 ± 0.05 V from that of the stack with no layer, for an unknown cause. So the zero of these shifts is unsure by about that much, and those from the blank were mostly more negative than the measured ones.", "threshold_shift_of_all_cells_V": {"mean": -0.625, "standard_error": 0.078, "cells": 123, "mean_from_the_stack_with_no_layer": -0.358}, "r2SCAN": {"vacuum_step_hafnia_less_silica_eV": -0.778, "slab_gap_eV": 2.617, "highest_filled_state_shares": {"Si": 0.0, "O": 0.94, "Hf": 0.04, "Po": 0.01, "Al": 0.01}, "lowest_empty_state_shares": {"Si": 0.02, "O": 0.44, "Hf": 0.02, "Po": 0.51, "Al": 0.0}, "threshold_shift_V": -0.47, "largest_force_left_eV_per_angstrom": 0.08, "dopants": {"Al": {"effective_coordination_number": 4.34, "oxygen_bond_angstrom": 1.799, "share_of_its_oxygens_on_Si": 0.35, "share_of_its_oxygens_on_Hf": 0.71}, "Po": {"effective_coordination_number": 4.3, "oxygen_bond_angstrom": 2.125, "share_of_its_oxygens_on_Si": 0.12, "share_of_its_oxygens_on_Hf": 0.81}}, "Si_O_Si_bridges": 43, "oxygens_on_one_Si": 10, "O_O_bonds": 0}, "structure_from_the_learned_potentials": {"cell_angstrom": [10.5, 10.5, 29.0], "elements": "Si O O O O O O Si O Si O O Si O Si Si O O O O O O O Si O Si Si Si O Si O O Si O Si O O O Si Si O O O O O O Si Si O O O O O O Si Si O O O O O Si Si O O O O Si O Si O Si Hf O O Hf O O Hf Hf Hf O O Hf O O Hf O O O O O O Hf Hf O O Hf O O O O O O O O Hf O O Hf O O Hf Hf O O Hf O O O O O O Hf O Hf O O O Hf O O O Hf Hf Hf Hf O O O O O Hf Hf Po O O O O O Po Al O O O O O Al Al O O Po O Al Po O", "tags": "1110101010101110100110010101011000111110100101100001110011010011010000012111122211122211212122121112111211122212212212112221211112122121212122221111111111111111111111", "positions_angstrom": [[6.766, 3.78, 11.459], [2.081, 10.22, 11.539], [9.746, 2.621, 13.98], [4.388, 4.452, 6.06], [2.152, 7.475, 11.55], [7.135, 4.186, 5.993], [1.98, 2.39, 11.996], [8.097, 5.47, 6.368], [5.301, 3.193, 11.118], [2.338, 1.19, 5.804], [6.104, 1.206, 9.803], [5.652, 2.505, 7.437], [5.418, 7.286, 9.637], [6.894, 6.587, 9.824], [9.186, 3.699, 12.853], [0.326, 8.301, 8.429], [7.961, 9.121, 11.075], [5.387, 7.601, 8.038], [7.51, 8.94, 6.971], [6.533, 10.251, 12.665], [3.879, 6.226, 12.878], [2.685, 3.723, 7.772], [7.8, 0.941, 7.562], [1.291, 3.53, 11.076], [9.202, 10.196, 5.416], [4.757, 1.807, 10.523], [0.176, 9.542, 5.747], [10.384, 2.814, 15.524], [9.549, 5.746, 5.668], [2.641, 0.978, 12.344], [8.943, 6.755, 11.611], [5.148, 8.707, 5.776], [6.307, 1.23, 8.209], [0.181, 9.492, 7.361], [1.484, 8.826, 11.039], [6.468, 5.126, 12.223], [9.496, 8.05, 9.298], [4.161, 6.402, 10.16], [7.332, 5.217, 9.066], [5.132, 10.328, 6.032], [5.884, 8.98, 15.275], [1.743, 5.409, 5.832], [5.978, 4.854, 8.274], [2.238, 4.856, 11.115], [0.517, 6.892, 7.639], [3.545, 1.878, 9.458], [3.141, 6.193, 11.439], [0.481, 6.482, 6.065], [0.49, 7.967, 5.279], [2.345, 2.781, 5.347], [3.814, 0.568, 5.487], [5.454, 8.572, 10.677], [1.528, 8.744, 9.412], [10.328, 3.835, 11.707], [2.765, 4.144, 6.202], [6.256, 7.944, 6.707], [7.642, 4.037, 10.099], [3.318, 7.667, 15.951], [8.501, 5.274, 7.944], [4.226, 0.997, 11.847], [6.557, 0.323, 5.369], [7.849, 10.387, 6.3], [6.576, 8.849, 11.824], [10.46, 8.901, 11.573], [1.267, 0.123, 5.175], [1.135, 2.825, 9.591], [5.297, 0.058, 7.658], [2.272, 2.344, 8.518], [1.971, 1.234, 7.388], [5.749, 4.013, 6.883], [7.004, 6.656, 6.088], [9.21, 8.129, 10.884], [10.122, 2.134, 23.39], [4.57, 2.538, 14.42], [10.085, 3.577, 19.427], [0.385, 5.57, 19.679], [1.841, 9.329, 17.692], [3.724, 3.883, 23.817], [2.282, 7.382, 22.295], [4.873, 5.631, 23.383], [3.64, 0.337, 18.425], [8.767, 5.048, 13.593], [4.175, 5.737, 18.236], [10.12, 5.633, 23.399], [6.122, 5.632, 21.798], [6.164, 0.381, 23.764], [0.827, 1.99, 19.691], [7.347, 0.329, 20.188], [8.972, 7.384, 23.825], [3.697, 3.719, 16.399], [8.976, 0.39, 23.825], [9.9, 8.427, 18.09], [8.973, 3.882, 23.82], [4.871, 9.129, 23.389], [0.708, 9.001, 19.74], [0.872, 9.127, 21.813], [1.999, 3.859, 20.16], [8.503, 3.828, 18.148], [7.332, 3.894, 20.108], [0.915, 3.885, 23.763], [7.327, 7.6, 20.248], [9.867, 1.279, 15.966], [4.797, 0.403, 20.052], [3.4, 9.13, 22.001], [9.999, 7.432, 20.251], [5.555, 5.686, 15.15], [3.261, 3.818, 18.495], [8.651, 2.135, 22.001], [0.916, 0.383, 23.763], [7.537, 7.384, 22.291], [6.667, 4.751, 17.633], [3.724, 7.381, 23.816], [10.123, 9.133, 23.4], [2.969, 7.296, 18.016], [8.65, 9.136, 22.014], [3.396, 5.632, 22.0], [10.356, 9.979, 17.042], [0.879, 2.132, 21.808], [1.644, 5.62, 18.148], [4.257, 8.619, 18.814], [0.87, 5.636, 21.811], [3.403, 2.13, 22.006], [6.165, 3.888, 23.764], [6.146, 1.979, 19.586], [3.725, 0.38, 23.82], [6.125, 9.284, 19.606], [4.58, 2.169, 18.239], [2.058, 0.239, 20.15], [7.504, 2.165, 18.128], [7.538, 0.385, 22.297], [2.041, 7.488, 19.955], [8.649, 5.635, 22.01], [6.164, 7.378, 23.759], [4.738, 7.284, 14.311], [7.535, 3.885, 22.291], [2.542, 9.483, 15.307], [4.871, 2.132, 23.396], [7.243, 8.257, 17.996], [6.125, 2.138, 21.813], [9.569, 3.804, 16.443], [0.914, 7.384, 23.773], [6.125, 9.128, 21.806], [2.286, 3.881, 22.291], [2.287, 0.381, 22.292], [5.274, 0.31, 14.194], [2.108, 2.05, 18.206], [3.743, 9.0, 13.74], [4.772, 3.87, 19.916], [10.32, 0.407, 18.871], [6.599, 7.631, 12.956], [5.673, 3.806, 15.814], [7.734, 6.186, 12.705], [5.805, 10.382, 17.767], [2.558, 0.844, 13.955], [7.075, 1.242, 14.902], [0.602, 9.517, 15.195], [9.059, 5.794, 18.646], [3.033, 2.22, 15.348], [8.617, 7.483, 18.968], [8.464, 9.677, 16.035], [3.385, 0.589, 16.241], [5.953, 5.482, 19.49], [1.442, 2.909, 15.424], [6.805, 9.37, 16.74], [8.808, 0.384, 14.361], [7.856, 2.882, 12.307]]}, "structure_after_r2SCAN": {"cell_angstrom": [10.5, 10.5, 29.0], "elements": "Si O O O O O O Si O Si O O Si O Si Si O O O O O O O Si O Si Si Si O Si O O Si O Si O O O Si Si O O O O O O Si Si O O O O O O Si Si O O O O O Si Si O O O O Si O Si O Si Hf O O Hf O O Hf Hf Hf O O Hf O O Hf O O O O O O Hf Hf O O Hf O O O O O O O O Hf O O Hf O O Hf Hf O O Hf O O O O O O Hf O Hf O O O Hf O O O Hf Hf Hf Hf O O O O O Hf Hf Po O O O O O Po Al O O O O O Al Al O O Po O Al Po O", "tags": "1110101010101110100110010101011000111110100101100001110011010011010000012111122211122211212122121112111211122212212212112221211112122121212122221111111111111111111111", "positions_angstrom": [[6.823, 3.685, 11.465], [2.075, 10.132, 11.618], [9.888, 2.502, 13.954], [4.388, 4.452, 6.06], [2.243, 7.403, 11.542], [7.135, 4.186, 5.993], [2.017, 2.288, 12.041], [8.097, 5.47, 6.368], [5.342, 3.115, 11.163], [2.338, 1.19, 5.804], [6.124, 1.175, 9.798], [5.652, 2.505, 7.437], [5.446, 7.239, 9.629], [6.921, 6.547, 9.823], [9.264, 3.594, 12.87], [0.326, 8.301, 8.429], [8.025, 9.038, 11.114], [5.387, 7.601, 8.038], [7.51, 8.94, 6.971], [6.525, 10.16, 12.643], [3.965, 6.127, 12.875], [2.685, 3.723, 7.772], [7.8, 0.941, 7.562], [1.358, 3.449, 11.116], [9.202, 10.196, 5.416], [4.772, 1.761, 10.517], [0.176, 9.542, 5.747], [10.603, 2.657, 15.462], [9.549, 5.746, 5.668], [2.722, 0.882, 12.374], [8.988, 6.622, 11.556], [5.148, 8.707, 5.776], [6.307, 1.23, 8.209], [0.181, 9.492, 7.361], [1.523, 8.739, 11.061], [6.544, 5.026, 12.246], [9.503, 8.038, 9.295], [4.213, 6.325, 10.153], [7.341, 5.175, 9.069], [5.132, 10.328, 6.032], [6.122, 8.742, 15.286], [1.743, 5.409, 5.832], [5.978, 4.854, 8.274], [2.32, 4.762, 11.145], [0.517, 6.892, 7.639], [3.567, 1.893, 9.446], [3.217, 6.108, 11.444], [0.481, 6.482, 6.065], [0.49, 7.967, 5.279], [2.345, 2.781, 5.347], [3.814, 0.568, 5.487], [5.494, 8.511, 10.675], [1.528, 8.716, 9.431], [10.399, 3.78, 11.728], [2.765, 4.144, 6.202], [6.256, 7.944, 6.707], [7.644, 3.97, 10.076], [3.518, 7.443, 15.923], [8.501, 5.274, 7.944], [4.255, 0.893, 11.791], [6.557, 0.323, 5.369], [7.849, 10.387, 6.3], [6.619, 8.772, 11.819], [10.508, 8.742, 11.616], [1.267, 0.123, 5.175], [1.158, 2.781, 9.623], [5.297, 0.058, 7.658], [2.272, 2.344, 8.518], [1.971, 1.234, 7.388], [5.749, 4.013, 6.883], [7.004, 6.656, 6.088], [9.249, 8.028, 10.885], [10.492, 1.85, 23.361], [4.806, 2.326, 14.418], [10.424, 3.306, 19.358], [0.704, 5.303, 19.666], [2.118, 9.127, 17.626], [4.094, 3.599, 23.788], [2.651, 7.098, 22.266], [5.242, 5.348, 23.354], [3.954, 0.096, 18.425], [8.831, 4.943, 13.612], [4.502, 5.503, 18.276], [10.49, 5.35, 23.37], [6.492, 5.348, 21.769], [6.534, 0.097, 23.736], [1.173, 1.742, 19.679], [7.679, 0.027, 20.141], [9.342, 7.101, 23.797], [3.986, 3.52, 16.406], [9.345, 0.106, 23.796], [10.173, 8.206, 18.075], [9.343, 3.598, 23.792], [5.24, 8.845, 23.36], [1.033, 8.742, 19.722], [1.241, 8.843, 21.785], [2.336, 3.608, 20.13], [8.812, 3.568, 18.122], [7.687, 3.62, 20.076], [1.285, 3.601, 23.734], [7.628, 7.27, 20.213], [10.111, 1.116, 15.928], [5.123, 0.136, 20.044], [3.769, 8.846, 21.972], [10.325, 7.164, 20.217], [5.74, 5.535, 15.153], [3.626, 3.563, 18.51], [9.021, 1.851, 21.972], [1.285, 0.1, 23.734], [7.907, 7.1, 22.263], [6.93, 4.433, 17.595], [4.093, 7.098, 23.787], [10.492, 8.849, 23.372], [3.28, 7.019, 17.992], [9.02, 8.852, 21.985], [3.766, 5.348, 21.971], [10.563, 9.784, 17.06], [1.248, 1.849, 21.779], [1.932, 5.382, 18.123], [4.553, 8.366, 18.77], [1.24, 5.353, 21.783], [3.772, 1.847, 21.978], [6.534, 3.605, 23.735], [6.496, 1.694, 19.559], [4.094, 0.096, 23.791], [6.429, 9.004, 19.597], [4.927, 1.913, 18.217], [2.401, -0.028, 20.107], [7.866, 1.876, 18.108], [7.908, 0.101, 22.268], [2.366, 7.236, 19.911], [9.019, 5.351, 21.982], [6.533, 7.094, 23.73], [4.9, 7.126, 14.311], [7.905, 3.601, 22.263], [2.723, 9.295, 15.378], [5.24, 1.848, 23.367], [7.533, 7.985, 17.98], [6.494, 1.854, 21.784], [9.79, 3.652, 16.377], [1.284, 7.1, 23.744], [6.495, 8.844, 21.778], [2.656, 3.598, 22.262], [2.657, 0.097, 22.264], [5.438, 0.125, 14.294], [2.446, 1.814, 18.188], [3.964, 8.909, 13.801], [5.126, 3.603, 19.925], [10.637, 0.176, 18.882], [6.689, 7.529, 12.926], [5.935, 3.657, 15.762], [7.819, 6.08, 12.697], [6.097, 10.128, 17.76], [2.744, 0.717, 13.985], [7.313, 1.082, 14.885], [0.798, 9.366, 15.198], [9.346, 5.527, 18.636], [3.258, 2.053, 15.348], [8.928, 7.219, 18.94], [8.691, 9.5, 16.033], [3.662, 0.398, 16.221], [6.316, 5.199, 19.509], [1.667, 2.761, 15.4], [7.057, 9.091, 16.734], [9.016, 0.214, 14.408], [7.936, 2.796, 12.3]]}, "run_times": ["melt and quench of 2 cells with the learned potential PET-MAD, 64 runs (166 atoms): 2,505 to 5,119 s each on 4 vCPUs (AMD EPYC, Intel Xeon).", "r²SCAN relaxation, 127 runs (166 atoms): 404 to 3,787 s each on 16 vCPUs (AMD EPYC, Intel Xeon).", "HSE06 single point, 4 runs (166 atoms): 652 to 1,815 s each on 16 vCPUs (AMD EPYC, Intel Xeon)."]}